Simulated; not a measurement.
{"formula": "C8H20N2O2S", "space_group": "C2/c", "property": "refractive index and optical absorption", "method": {"name": "r²SCAN+rVV10 by independent particles, moved to HSE06's gap, without excitons, local fields, phonons or spin–orbit coupling", "program": "dft", "known_error": "In our tests on three crystals of molecules or rare-gas atoms the refractive index was 6 to 9% too high, partly because their relaxed cells are denser than the measured ones."}, "notes": ["The onsets rest on HSE06's gap, which is too narrow in such crystals, and leave out excitons, which lower a real edge and so take back much of that error, or reverse it. In our two tests, that gap lay 0.3 and 0.4 eV above the measured edge of absorption.", "The remaining notes are on the crystal's structure and ground state.", "In a crystal of molecules, the gap in r²SCAN+rVV10 was typically 35 to 45% narrower than by G₀W₀ in our tests."], "values": {"refractive_index_at_long_wavelengths": 1.56, "electronic_permittivity": 2.44, "refractive_index_at_589_nm": 1.57, "refractive_index_at_589_nm_by_polarisation": {"along b": 1.57, "at 45° from a": 1.57, "at 35° from c": 1.58}, "birefringence_at_long_wavelengths": 0.013, "birefringence_at_589_nm": 0.013, "abbe_number": 71, "onset_of_direct_absorption_at_1_per_μm_eV": 7.6, "onset_above_band_gap_eV": 0.68, "onset_of_direct_absorption_at_10_per_μm_eV": 8.61, "direct_absorption_at_589_nm_per_μm": 0, "efficiency_of_an_ideal_solar_cell_0.5_μm_thick_by_direct_absorption_percent": 0.0}, "structure": {"cell": {"a": 8.045, "b": 6.296, "c": 21.924, "beta": 100.8}, "sites": [["C", "8f", 0.0059, 0.2376, 0.3306], ["C", "8f", 0.0281, 0.0342, 0.9148], ["C", "8f", 0.0582, 0.3535, 0.4419], ["C", "8f", 0.0904, 0.1812, 0.3969], ["H", "8f", 0.0007, 0.0974, 0.3006], ["H", "8f", 0.0775, 0.3635, 0.0575], ["H", "8f", 0.049, 0.1579, 0.8821], ["H", "8f", 0.1076, 0.0284, 0.5849], ["H", "8f", 0.0996, 0.5091, 0.4287], ["H", "8f", 0.1242, 0.2903, 0.1704], ["H", "8f", 0.0927, 0.0803, 0.9613], ["H", "8f", 0.1227, 0.3194, 0.4893], ["H", "8f", 0.2114, 0.3596, 0.2968], ["H", "8f", 0.227, 0.1692, 0.3975], ["O", "8f", 0.1313, 0.3293, 0.7277], ["N", "8f", 0.0993, 0.4108, 0.3069], ["S", "4e", 0, 0.5558, 0.25]], "relaxed_in": "r²SCAN+rVV10", "starting_structure": "a measured one from the Crystallography Open Database"}, "ground_state": {"method": "r²SCAN+rVV10", "program": "dft", "energy_above_hull_meV_per_atom": 117, "magnetic_order": "none"}, "notes_on_the_results": {"notes": ["Every transition is moved up by 1.11 eV, which makes the least direct gap 6.93 eV, as in HSE06. That is also its band gap, to within 0.02 eV.", "The transition across r²SCAN+rVV10's least direct gap, at Γ, is weak: its Kane energy 2|p|²/m is 0.03 eV, as a mean over polarisations. That is summed over the 2 transitions within about 0.03 eV of the lowest. The first transition at that point whose mean Kane energy is 1 eV or more lies 2.05 eV higher.", "Direct absorption that is under 1 per μm, but can still matter in a thick piece, begins at the least direct gap of 6.93 eV.", "Some polarisation reaches 1 per μm at 7.50 eV, and at 8.66 eV all of them do, a spread of 1.16 eV. The first polarisation lies at 49° from c and the last at 16° from a, 68° apart.", "The remaining notes are on the crystal's structure and ground state.", "Its volume ends 10% smaller than in the measured structure from which it began. The calculation leaves out thermal and zero-point expansion."]}, "run_times": {"this_property": ["HSE06 single point with band energies (66 atoms, 15 k-points, bands at 5 k-points): 33 s on 16 vCPUs (Intel Xeon).", "r²SCAN+rVV10 single point with independent-particle optics (66 atoms, 36 k-points, 232 bands, k·p interpolation between the k-points): 64 s on 16 vCPUs (Intel Xeon).", "r²SCAN+rVV10 single point with independent-particle optics (66 atoms, 36 k-points, 1 k-point for the optics, 107 empty bands): 48 s on 16 vCPUs (Intel Xeon).", "Together these used 39 vCPU-minutes."]}}